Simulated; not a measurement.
{"formula": "TbAl3Cl12", "space_group": "P3_112", "property": "surface energy and band edges", "of": {"face": "(1 0 -1 0)", "terminations": ["2 Cl, with 2 Al at 2.07 Å, 4 Cl at 2.84 Å, 2 Cl at 3.05 Å, Tb (out of TbCl2) at 4.31 Å and 4 Cl at 5.74 Å beneath it as cut", "2 Cl, with 2 Cl (out of TbCl2) at 0.17 Å, 2 Al at 1.10 Å, 2 Cl at 1.99 Å, 2 Cl at 3.03 Å, 2 Cl at 3.58 Å and Tb2Cl6 at 4.63 Å beneath it as cut"]}, "method": {"name": "r²SCAN+rVV10 on a slab, with HSE06 for the band edges that are marked so", "program": "our DFT code", "known_error": "In our tests on ten faces, ionisation energies were on average 0.4 eV off in HSE06 and 0.8 in r²SCAN, and up to 1.1 and 1.7 too low (MgO), and seven faces' affinities 0.3 and 0.4 eV off on average, and up to 0.9 and 1.2; the surface energy is untested."}, "notes": ["The band edges are the crystal's own, and leave out the face's states in the gap, which either side may hold.", "Layers, chains or molecules can stay where the learned potential left them, with forces under the limit, so the outer atoms' moves are unsure.", "The cut isn't flat, but goes round some atoms.", "The cut breaks no bond between nearest neighbours.", "The slab's two sides differ, so its energy and stress are their means, and any pair of numbers is in the order of the terminations.", "The band edges leave out the 4f levels of Tb, which may really lie in the gap and set the ionisation energy or the affinity.", "The slab is bare and stoichiometric. A learned potential (PET-OMat) chose its cut and starting positions, from which r²SCAN+rVV10 relaxed it, with its middle held. A reconstruction may have been missed.", "The remaining notes are on the crystal's structure and ground state.", "Tb is calculated as trivalent, with its 4f electrons held in the core, so their moment and levels are left out. Its PAW file is pslibrary's, regenerated with an added f projector that was set by agreement with VASP.", "The gap in r²SCAN+rVV10 is usually too narrow, but the 4f levels that are left out, above all Pr's and Tb's, can really lie inside a wide gap, and make the real one narrower still."], "structure": {"cell": {"a": 10.34, "c": 15.33}, "sites": [["Tb", "3a", 0.1691, 0.8309, "1/3"], ["Al", "3b", 0.9281, 0.0719, "5/6"], ["Al", "6c", 0.0299, 0.4423, 0.2654], ["Cl", "6c", 0.0097, 0.1754, 0.5145], ["Cl", "6c", 0.0207, 0.4787, 0.6087], ["Cl", "6c", 0.1577, 0.3384, 0.2845], ["Cl", "6c", 0.1611, 0.504, 0.8044], ["Cl", "6c", 0.2805, 0.1306, 0.3852], ["Cl", "6c", 0.5006, 0.1814, 0.8755]], "relaxed_in": "r²SCAN+rVV10", "starting_structure": "a calculated one from the Materials Project", "slab": {"atoms": 144, "thickness_A": 26.9, "surface_cell": {"a": 10.34, "b": 15.33, "gamma": 90.0}}}, "values": {"mean_surface_energy_J_per_m2": 0.11, "ionisation_energy_eV": [8.88, 8.7], "electron_affinity_eV": [4.21, 4.03], "ionisation_energy_hse06_eV": [9.51, 9.33], "electron_affinity_hse06_eV": [3.86, 3.69], "filled_surface_states_above_valence_top_eV": 0.58, "mean_tensile_surface_stress_averaged_over_directions_N_per_m": 0.0, "outer_atoms_move_out_from_slab_middle_A": [{"Cl": 0.01}, {"Cl": 0.13}]}, "ground_state": {"method": "r²SCAN+rVV10", "program": "our DFT code", "energy_above_hull_meV_per_atom": 39, "magnetic_order_without_4f_moments": "none"}, "run_times": {"this_property": ["The learned potential PET-OMat, first guess at the structure, which DFT may not use (48 atoms): 19 s on 4 vCPUs (AMD EPYC).", "The learned potential PET-OMat, screening and relaxations of candidate slabs, 6 runs: from 9 s (at most 128 atoms) to 9.1 min (at most 200 atoms, 8 faces) on 16 vCPUs, summing to 25 min.", "Our DFT code, r²SCAN+rVV10 single point, 19 runs: from 19 s (48 atoms, 10 k-points) to 15 min (144 atoms, 18 k-points, cell with vacuum) on 16 vCPUs, summing to 46 min.", "Our DFT code, r²SCAN+rVV10 relaxation in a fixed cell, 6 runs (cell with vacuum): from 1.9 min (96 atoms, 4 k-points, 6 steps) to 6.9 min (144 atoms, 2 k-points, 15 steps) on 16 vCPUs, summing to 25 min.", "Our DFT code, r²SCAN+rVV10 single point with band energies, 3 runs: from 13 s (48 atoms, 2×2×2 k-mesh, bands at 1 k-point) to 5.4 min (144 atoms, 4 k-points, bands at 14 k-points, cell with vacuum) on 16 vCPUs, summing to 8.5 min.", "Our DFT code, HSE06 single point, 3 runs: from 1.9 min (48 atoms, 3 k-points) to 60 min (96 atoms, 2 k-points, cell with vacuum) on 32 vCPUs, summing to 96 min.", "Together these used 79 vCPU-hours.", "These runs were for 6 cuts of its faces together."]}}